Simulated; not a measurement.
{"formula": "MnNiPtIn", "space_group": "F-43m", "property": "Bader charges", "method": {"name": "r²SCAN, with Bader's analysis of the density", "program": "our DFT code", "known_error": "In our tests on over 100 crystals, our DFT code's and VASP's mean charges of an element differed by 0.01 e in the median, and by about 0.3 e at most, in perchlorates, where our DFT code's match a calculation with all the electrons."}, "notes": ["A Bader charge is not an oxidation state: in a salt it's usually smaller, and in an alloy it also counts how the atoms share the space.", "Our own script averages the atoms' charges, and gives any maximum of the density on a bond between two like atoms of a non-metal or metalloid to those atoms.", "Electrons between the atoms, as in an electride, count as an atom's unless the density has a maximum there.", "The values leave out spin–orbit coupling.", "The remaining notes are on the crystal's structure and ground state.", "r²SCAN can give a metal moments that are too large, or that the real one lacks, and can choose the wrong order."], "structure": {"cell": {"a": 6.239}, "sites": [["Mn", "4a", 0, 0, 0], ["Ni", "4c", 0.25, 0.25, 0.25], ["Pt", "4d", 0.75, 0.75, 0.75], ["In", "4b", 0.5, 0.5, 0.5]], "relaxed_in": "r²SCAN", "starting_structure": "a calculated one from the Open Quantum Materials Database"}, "values": {"mean_charges_e": {"Mn": 0.85, "Ni": -0.21, "Pt": -1.3, "In": 0.65}, "mean_basin_volumes_Å3": {"Mn": 11.2, "Ni": 13.5, "Pt": 21.1, "In": 14.8}}, "ground_state": {"method": "r²SCAN", "program": "our DFT code", "energy_above_hull_meV_per_atom": 105, "magnetic_order": "ferromagnetic"}, "run_times": {"this_property": ["Our DFT code, r²SCAN single point with Bader charges (4 atoms, 15×15×15 k-mesh, spin-polarised): 83 s on 4 vCPUs (Intel Xeon)."]}}